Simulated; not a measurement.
{"formula": "MgAl2Si6O16", "space_group": "P1", "property": "band gap", "method": {"name": "HSE06, without phonons or spin–orbit coupling, but for the values that name the coupling", "program": "dft"}, "notes": ["Coordinates of k are in the reciprocal axes of the conventional cell."], "caution": "The crystal's structure or ground state is in some doubt; see the notes after the results.", "values": {"band_gap_eV": 6.62, "gap_type": "indirect, but nearly direct", "valence_top_at": "zone-boundary point k = (0, 0.5, 0)", "conduction_bottom_at": "Γ", "least_direct_gap_eV": 6.64, "least_direct_gap_at": "Γ", "band_gap_with_spin_orbit_eV": 6.62}, "structure": {"cell": {"a": 4.937, "b": 8.611, "c": 8.105, "alpha": 88.45, "beta": 95.85, "gamma": 89.6}, "sites": [["Mg", "1a", 0.1102, 0.0631, 0.0101], ["Al", "1a", 0.3141, 0.6748, 0.9707], ["Al", "1a", 0.5419, 0.1837, 0.7588], ["Si", "1a", 0.0304, 0.3666, 0.8747], ["Si", "1a", 0.0011, 0.2798, 0.2604], ["Si", "1a", 0.2123, 0.5951, 0.3522], ["Si", "1a", 0.499, 0.0937, 0.3827], ["Si", "1a", 0.6981, 0.7682, 0.4659], ["Si", "1a", 0.8051, 0.8505, 0.8394], ["O", "1a", 0.1179, 0.8502, 0.9327], ["O", "1a", 0.1388, 0.4104, 0.3765], ["O", "1a", 0.1598, 0.5311, 0.8519], ["O", "1a", 0.2571, 0.2229, 0.8676], ["O", "1a", 0.3131, 0.6223, 0.1755], ["O", "1a", 0.2193, 0.1299, 0.2503], ["O", "1a", 0.455, 0.647, 0.4903], ["O", "1a", 0.426, 0.1187, 0.5648], ["O", "1a", 0.6315, 0.7215, 0.9188], ["O", "1a", 0.5833, 0.9171, 0.3475], ["O", "1a", 0.722, 1.0309, 0.8813], ["O", "1a", 0.7667, 0.3343, 0.7513], ["O", "1a", 0.8157, 0.8355, 0.6421], ["O", "1a", 0.7295, 0.2113, 0.326], ["O", "1a", 0.9394, 0.6926, 0.3763], ["O", "1a", 0.9397, 0.3244, 0.0655]], "relaxed_in": "r²SCAN", "starting_structure": "a calculated one from the Materials Project"}, "ground_state": {"method": "r²SCAN", "program": "dft", "energy_above_hull_meV_per_atom": 70, "band_gap_eV": 5.46, "magnetic_order": "none"}, "notes_on_the_results": {"notes": ["Spin–orbit coupling doesn't change the gap in r²SCAN on this structure, and so is taken not to change HSE06's.", "The remaining notes are on the crystal's structure and ground state.", "The crystal's relaxation moved far from the starting structure."], "on_the_method": {"known_error": "In our tests on 19 crystals other than halides to which it gave over 6 eV, HSE06 missed the measured gap, mostly an edge of absorption, by 0.65 eV on average, and was usually too narrow."}}, "run_times": {"this_property": ["HSE06 single point with band energies (25 atoms, 18 k-points, bands at 6 k-points): 40 s on 16 vCPUs (Intel Xeon).", "r²SCAN+SOC single point with band energies (25 atoms, 32 k-points, with a search for the band edges over many further k-points): 2.1 min on 16 vCPUs (Intel Xeon).", "Together these used 44 vCPU-minutes.", "Of these, the runs added for a study of the band edges with spin–orbit coupling (methods run: r²SCAN+SOC) used 34 vCPU-minutes.", "A calculation may also rest on runs that weren't added for it."]}}